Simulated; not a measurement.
{"material": "amorphous Mg₀.₇Si₀.₃O₀.₉₅N₀.₂₄ on InAlAs₂", "family": "amorphous insulators on silicon, germanium and other cubic channels", "design": {"channel": "InAlAs2", "host": "Mg", "guest": "Si", "share": 0.3, "nitrogen": 0.2}, "what": "band alignment of amorphous Mg₀.₇Si₀.₃O₀.₉₅N₀.₂₄ and InAlAs₂(001), as the mean of 10 stacks", "method": "A stack is periodic, with two abrupt interfaces on InAlAs₂(001), and has no native oxide, interlayer, hydrogen or fixed charge. Both of the channel's faces end in Al and In. The insulator has just enough extra anions to take the electrons of the faces' cut bonds. The channel is an unstrained, ordered cell of eight atoms, and not a random alloy. The insulator was melted and quenched between the faces by the learned potential PET-MAD, with every mass set to 25 u, under restraints that keep the channel whole, its back bonds free of anions, the anions apart and the film unpolarised. Then r²SCAN relaxed it for up to about eight steps at one k-point, with the channel's inner planes held, and lined up the two sides by the potentials at their atoms. The insulator's edges are medians over 6 cells of the glass alone, which PET-MAD quenched and r²SCAN relaxed. They are from PBE0 with 1/ε∞ of exact exchange, in one snapshot of PET-MAD's zero-point and 300 K vibrations. The channel's edges are HSE06's at r²SCAN's lattice, with the valence edge raised as spin–orbit coupling raises r²SCAN's. The code is our DFT code, but for the channel's lattice and spin–orbit shift and the glass's ε∞, which are VASP's. The optical permittivity is from r²SCAN in VASP.", "check_against_measurements": {"summary": "This method failed its check, against internal photoemission from one group on 12 channels and photoemission from seven groups on silicon. Between channels, a change in the insulator's conduction edge over the channel's valence edge was 0.68 eV off (root mean square), where 0.5 was allowed and predicting no change gives 0.70. A change of insulator was 0.69 eV off for electrons, against 0.64, and 0.87 for holes, against 0.92. Without silica, both were about twice as far off as predicting no change. Against internal photoemission, the conduction edges of insulators other than silica lay 0.5 eV too low on silicon, on average, and 0.5 eV too high on germanium. Barriers for holes were 0.7 eV too high on average, and Al₂O₃'s and HfO₂'s on silicon 0.9 to 2.3 eV too high. Nine of the alloy channels weren't compared, SiGe among them. The channel's gap, which the barrier for electrons subtracts, is unchecked, as are the density, the permittivity and the bonds.", "properties": {}}, "caveats": ["The potential feels no long-range field, and it sets where the ions near the interface end up, and so the interface's dipole. Melting eight pairs again in r²SCAN moved their mean barriers by up to 0.7 eV, and the standard errors leave that out.", "A stack has a gap if r²SCAN gives it over 0.3 eV at its one k-point. The others are averaged in, and the mean is unsound if they are the majority.", "By our own rule, a cell is partly crystallised if its cations' strongest Bragg peak is over half a perfect crystal's. Glassy ones have 0.15 to 0.4 of it, and some lie between.", "The hybrid's gaps of these glasses can miss those of real films by about 2 eV either way. Silica's is 9.9 eV against a measured 8.9 (Afanas'ev and Stesmans, 2000)."], "percent_of_stacks_with_a_gap": 90.0, "channel_gap_ev": 1.361, "values": {"electron_barrier_ev": 1.688, "hole_barrier_ev": 2.33, "insulator_gap_ev": 5.379, "density_g_cm3": 2.81, "optical_permittivity": 2.908}, "standard_errors_of_sampling": {"electron_barrier_ev": 0.144, "hole_barrier_ev": 0.219, "insulator_gap_ev": 0.158, "density_g_cm3": 0.015, "optical_permittivity": 0.014}, "standard_deviation_between_stacks_ev": 0.45, "with_the_glass_edges_from": {"r2scan": {"electron_barrier_ev": 1.026, "hole_barrier_ev": 0.855}, "hse06": {"electron_barrier_ev": 1.214, "hole_barrier_ev": 1.542}, "dielectric_dependent_pbe0_at_rest": {"electron_barrier_ev": 1.821, "hole_barrier_ev": 2.464}}, "partly_crystallised_but_counted_with_the_rest": {"stacks": "0 of 10", "cells_of_the_glass": "0 of 6"}, "definitions": "The barrier for holes is the channel's valence edge less the insulator's, and that for electrons is the insulator's conduction edge less the channel's. By our own rule, the glass's valence edge passes over one filled level for every 20 anions, which in oxides usually puts it 0.2 to 0.7 eV under the highest, and with nitrogen can put it further. Its conduction edge passes over up to as many empty levels that are spread over fewer than ten atoms.", "run_times": ["r²SCAN and HSE06 on the channel's crystal in our DFT code (8 atoms): 322 s on 16 vCPUs (Intel Xeon).", "melt, quench and vibrations of the glass with PET-MAD, 6 runs (131 atoms): 1,173 to 3,138 s each on 4 vCPUs (AMD EPYC, Intel Xeon).", "r²SCAN relaxation of the glass in our DFT code, 6 runs (131 atoms): 105 to 505 s each on 16 vCPUs (AMD EPYC, Intel Xeon).", "levels of the glass in our DFT code, once with HSE06 and twice with dielectric-dependent PBE0, 6 runs (131 atoms): 278 to 562 s each on 16 vCPUs (AMD EPYC, Intel Xeon).", "melt and quench of the insulator on the channel with PET-MAD, 10 runs (280 atoms): 535 to 1,618 s each on 16 vCPUs (AMD EPYC, Intel Xeon).", "r²SCAN relaxation of the stack in our DFT code, 10 runs (280 atoms): 223 to 1,150 s each on 16 vCPUs (AMD EPYC, Intel Xeon)."]}